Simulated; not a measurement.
{"step": "SiH3N(CH3)2* → N(CH3)2* + SiH3*", "covered_by": "CH3O*, 6 in the cell, or 3.9 a nm²", "face": "NbSi₂(10-12)", "about": "Part of a network of reactions for the thermal atomic layer deposition of NbSi2 on itself. The slab was cut from the crystal at rev-vdW-DF2's lattice (a = 4.810, c = 6.607 Å), and is 7.6 Å thick, with its lowest 52% of atoms held and Si outermost. In rev-vdW-DF2 it had the lowest surface energy, by only 1 to 3%, of 24 endings of 6 low-index faces that aren't polar, each in its smallest cell, at chemical potentials midway between those of the film's equilibria with its two neighbouring solids. In rev-vdW-DF2's tests of this slab with Cl, CO and an adatom, a finer k-mesh than the energies' moved an energy of adsorption by up to 0.006 eV (0.5%), a wider cell (where the site was the same) by 0.01 eV (1.0%), and more held layers by 0.03 eV (2.5%), where the percentages are of those energies' mean size.", "method": "Plane-wave PAW DFT in our DFT code. rev-vdW-DF2 made the structures and vibrations, from starts that learned potentials proposed, and r²SCAN+rVV10, optB88-vdW and RPBE are single points on those structures. optB88-vdW is close kin to rev-vdW-DF2, so their agreement shows little. RPBE has no dispersion, so it binds large fragments too weakly, to the slab and to each other. A star marks what is adsorbed. Energies are electronic, with no zero-point energy unless they say so. PET-MAD ran with D3 dispersion. The slab is Nb27Si60, with its lowest 45 atoms held, in a cell of 1.53 nm² by 25 Å, with a dipole correction. Its k-mesh is 2×2 shifted for structures and 3×3 shifted for energies, which are extrapolated from a Gaussian smearing of 0.2 eV. Each energy had a search for lower electronic states. rev-vdW-DF2's also tested for a magnet, and the other methods have spin only where it found one. In a bond or a structure the slab's atoms are marked (s) and the layer's (l), and z is from the slab's highest atom under the layer alone. Atoms count as bonded within 1.22 times the sum of their covalent radii plus 0.1 Å, and hollows of different stacking aren't told apart. Wavenumbers are with the slab held still, so by the reduced mass the stretch of a bond to one of its atoms is too low, by up to about half where that atom is much the lighter. The layer is held still too, so the stretch of a heavy atom's bond to one of its light atoms can be several times too low. The layer's copies are spectators, and whatever the equation names is added to them. Every structure has that same count, which stay whole on the slab but are arranged anew, and its energy is taken against the layer alone, as its own search arranged it, which needn't be the lowest way. What is added can squeeze the spectators into the rest of a small cell, which can cost more than on a wide face at this coverage. Only a metal atom that is added, bare or in a complex, may bond to spectators, and not if one of its ligands is their like. Any other bond to one counts as another species, and so as another step. Whether such a layer would form, or last at a process's temperature, isn't tested here. Each reactant and product is at its lowest found, in a cell of its own with the whole layer. But SiH3N(CH3)2* was sought by landing the free molecule, so a lower form may lie behind a barrier. A path may pass through such a form, and the values still count from the given one.", "the_layer_alone_in_rev-vdW-DF2": {"copies_by_their_bonds": {"O to 1 Nb and 1 Si": 6}}, "search": "The learned potential PET-MAD began 18 scans and 40 guesses with the bonds half made, tried tops in 64 further arrangements of the spectators, and refined the lowest. DFT tried 2 of its lowest paths, and a lower one may exist. Moves between sites, of the spectators too, are taken to be faster than the step.", "known_errors": ["Against 15 barriers of small molecules on Ru, Rh, Ir and NiAl, derived from measurements (three are those of functionals that match molecular beams, one of them RPBE), the mean absolute error was 0.41 eV (46% of the mean size) in rev-vdW-DF2, 0.50 (55%) in r²SCAN+rVV10, 0.35 (39%) in optB88-vdW and 0.16 (18%) in RPBE. On average rev-vdW-DF2 put the 7 from the gas 0.56 eV (77%) too low, the 5 splittings on the surface 0.29 eV (31%) too low and the 3 recombinations 0.28 eV (22%) too high. In rev-vdW-DF2, 29 differences between them of over 0.2 eV (0.87 on average) were 58% off, and 86% had the right sign. So rev-vdW-DF2 missed our pass mark (0.2 eV and 25%, with differences under 50% off and 85% right in sign). RPBE met it. Trends between faces are barely tested. No measured case had a halogen, a precursor or a large ligand, or was on Mo or a silicide.", "That check is of clean faces. Among spectators only two values were checked, water's binding among O on Ru and CO's barrier to burning among O on Rh (with 0.44 of a layer, against the measured 0.5), and the mean absolute error was 0.18 eV (20% of the mean size) in rev-vdW-DF2, 0.33 (37%) in r²SCAN+rVV10, 0.18 (21%) in optB88-vdW and 0.27 (30%) in RPBE. These are too few for a pass.", "A lower arrangement may exist. A fragment that is no step's reactant has seldom had such a start.", "It found one for 1 of the 2 that had none.", "In 14 random cases with no spin in the narrower cells, VASP's r²SCAN+rVV10 gave the saddles' heights over their two ends within 0.008 eV of this program's on average (1.0% of their mean size), and 0.04 eV at worst."], "outcome": "On the lowest proposed path DFT couldn't converge this step's saddle, so the barrier is only an estimate, which may be too high or too low. The top is no stationary point: DFT relaxed it with its reacting coordinates held where PET-MAD's path was highest, and with springs on any other bond within the adsorbate that was about to part. ", "top_above_the_reactants_eV": {"clean": {"rev-vdW-DF2": 0.31, "r²SCAN+rVV10": 0.38, "optB88-vdW": 0.31, "RPBE": 0.35}}, "top_above_the_free_molecule_eV": {"clean": {"rev-vdW-DF2": -1.4, "r²SCAN+rVV10": -1.45, "optB88-vdW": -1.21, "RPBE": -0.21}}, "entrance": "PET-MAD pressed the molecule through the layer onto the slab and lifted it off in several ways, and DFT relaxed only the highest point of the lowest one or two, with the height of its centre held and springs that keep its bonds from stretching far, which can raise it. A point whose layer then moved by over 0.8 Å is passed over, so the easiest way in may be lower. It lay 3.4 Å from the slab, and at -0.29 eV against the free molecule in rev-vdW-DF2. So no clear barrier over the gas was seen, but the potential may hide one further in. The layer moved by up to 0.5 Å in that relaxation, so a point further in may lie higher.", "in_rev-vdW-DF2": {"apart": {"SiH3N(CH3)2*": "N to 1 Si; Si to 1 Nb and 1 Si; H to 1 Nb"}, "at_the_top": {"bonds_to_the_slab_Å": {"N5–Si(s)": [1.83], "Si10–Si(s)": [2.47, 2.66], "Si10–Nb(s)": [2.64, 2.68], "H11–Nb(s)": [1.91], "H12–Nb(s)": [1.87]}, "own_bonds_Å": {"C1–N5": 1.46, "N5–C6": 1.46, "Si10–H11": 1.77, "Si10–H12": 1.73, "Si10–H13": 1.51}, "bader_charge_e": -1.13, "bader_charges_e": {"C1": 0.34, "N5": -1.38, "C6": 0.32, "Si10": 1.24}, "work_function_eV": {"the_layer_alone": 3.12, "with_it": 3.21}, "wavenumbers_cm-1": "96i 121 153 178 210 223 240 262 280 296 350 487 513 528 594 782 920 946 1035 1072 1107 1137 1145 1218 1381 1403 1418 1422 1426 1433 1445 1499 2045 2870 2880 2920 2928 2981 3027", "to_the_nearest_spectators_Å": ["H8–H(l) 2.38", "H2–O(l) 2.56", "H9–H(l) 3.14"]}}, "notes": ["Past the top further bonds part, to give N(CH3)2* + SiH2* + H*, so the path doesn't end at the equation's products."], "doubts": ["Some of these results are doubtful; see the notes after them."], "notes_on_the_results": {"doubts": ["In rev-vdW-DF2 1 of 6 starts of SiH3N(CH3)2* didn't stay as they were. The lowest of those became SiH2N(CH3)2* + H*, 0.20 eV below the given state, which may be short-lived.", "In rev-vdW-DF2 2 of 3 starts of SiH3N(CH3)2* on the clean face didn't stay as they were. The lowest of those became SiH2N(CH3)2* + H*, 0.33 eV below the given state, which may be short-lived.", "On PET-MAD 14 of 112 starts of SiH3N(CH3)2* on the clean face broke up, so it may split as it lands. Its state is only the lowest that stayed whole."]}, "run_times": ["a search for a fragment's layers with the learned potential PET-MAD (197 atoms): 9,747 s on 16 vCPUs (AMD EPYC).", "anneals by molecular dynamics, and relaxations with a learned potential, and not DFT (117 atoms): 45 s on one shared H100.", "relaxations with a learned potential, and not DFT (117 atoms): 1 s on one shared H100.", "rev-vdW-DF2 relaxation of a slab in our DFT code, 5 runs (117 atoms): 162 to 894 s each on 16 vCPUs (AMD EPYC, Intel Xeon).", "rev-vdW-DF2 single point on a slab in our DFT code, with a search for lower electronic states, 3 runs (117 to 130 atoms): 44 to 587 s each on 16 vCPUs (AMD EPYC, Intel Xeon).", "a search for a fragment's poses with the learned potential PET-MAD (100 atoms): 944 s on 16 vCPUs (AMD EPYC).", "a search for a step's saddles with the learned potential PET-MAD, 2 runs (100 to 130 atoms): 413 to 1,240 s each on 16 vCPUs (AMD EPYC).", "a search for a fragment's poses among spectators with the learned potential PET-MAD (130 atoms): 1,370 s on 16 vCPUs (Intel Xeon).", "rev-vdW-DF2 search for a saddle and its ends in our DFT code, with the learned potential PET-MAD choosing the steps (130 atoms): 2,085 s on 16 vCPUs (AMD EPYC).", "r²SCAN+rVV10 single point on a slab in our DFT code, with a search for lower electronic states, 2 runs (117 to 130 atoms): 239 to 521 s each on 16 vCPUs (AMD EPYC, Intel Xeon).", "optB88-vdW single point on a slab in our DFT code, with a search for lower electronic states, 2 runs (117 to 130 atoms): 78 to 273 s each on 16 vCPUs (AMD EPYC, Intel Xeon).", "RPBE single point on a slab in our DFT code, with a search for lower electronic states, 2 runs (117 to 130 atoms): 66 to 161 s each on 16 vCPUs (AMD EPYC, Intel Xeon).", "rev-vdW-DF2 force constants of an adsorbate by finite differences in our DFT code, 3 runs (130 atoms): 600 to 891 s each on 16 vCPUs (Intel Xeon)."]}